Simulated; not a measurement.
{"formula": "CaNiO3", "space_group": "P6_3/mmc", "property": "large polarons", "method": {"name": "r²SCAN+U (U = 2.4 eV on Ni), by Fröhlich's model and Feynman's solution of it, from the band masses, the Born charges and the vibrations at Γ", "program": "dft", "known_error": "In our tests on six simple semiconductors and halides, the electrons' coupling lay within 20% of the value that follows from measurements in five (listed by Devreese, arXiv:cond-mat/0004497) and was half of it in CuCl (whose measured phonon we took from memory), and holes, edges of d or f bands and compounds of Pb, Bi or Po weren't tested."}, "notes": ["The remaining notes are on the crystal's structure and ground state.", "In a compound of low-spin Fe, Co or Ni without moments, the gap in r²SCAN+U can be too wide as well as too narrow."], "values": {"electron_frohlich_coupling": null, "electron_polaron_binding_meV": null, "electron_polaron_mass_m_e": null, "hole_frohlich_coupling": null, "hole_polaron_binding_meV": null, "hole_polaron_mass_m_e": null, "mean_longitudinal_polar_phonon_meV": null}, "structure": {"cell": {"a": 5.165, "c": 4.72}, "sites": [["Ca", "2c", "1/3", "2/3", 0.25], ["Ni", "2a", 0, 0, 0], ["O", "6h", 0.8406, 0.6812, 0.25]], "relaxed_in": "r²SCAN+U (U = 2.4 eV on Ni)", "starting_structure": "a calculated one from the Alexandria database"}, "ground_state": {"method": "r²SCAN+U", "program": "dft", "energy_above_hull_meV_per_atom": 82, "magnetic_order": "none"}, "notes_on_the_results": {"notes": ["A vibration at Γ is imaginary, at 113i cm⁻¹, so the crystal would distort. That vibration's kinetic energy is 100% O. The model can't be solved with that vibration. ε∞, which doesn't depend on the vibrations, is 6.11.", "The remaining notes are on the crystal's structure and ground state.", "Another structure of this formula, one from our own calculations in space group P6_322, lies 71 meV per atom below the crystal."]}, "run_times": {"this_property": ["r²SCAN+U DFPT Γ-point phonons, permittivity and Born charges with their ground state (10 atoms, 162 k-points, further k-points of its own for the field's response): 25 s on 16 vCPUs (AMD EPYC).", "r²SCAN+U single point with band energies, 3 runs (10 atoms, 392 k-points): from 7 s (bands at 1 k-point) to 8 s (bands at 42 k-points) on 4 vCPUs (AMD EPYC), summing to 23 s.", "Together these used 8.2 vCPU-minutes."]}}